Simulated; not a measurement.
{"series": "surface segregation, as the crystal changes (dopant: Si; its sublattice: cation sites; face: (110); cover: none)", "what_changes": "the crystal", "about": "These values are gathered from the members' own records, and the series may have further members that aren't given here. A pair of members is compared in the methods that have both. The methods disagree on it if two put it in opposite orders, each by more than any stated margin, and it's otherwise too close to tell if one is within that margin. Signs are counted likewise. A percentage is null where the mean size is within the margin. Agreement between methods doesn't show that they're right.", "quantities": [{"quantity": "the segregation energy from a deep layer to the lowest site in the outermost layer of the atoms that it replaces, with any cover left in place, in eV", "methods_and_checks": ["Plane-wave PAW DFT on slabs in the DFT code, with no zero-point terms. The structures were relaxed with r²SCAN+rVV10, and any other method is a single point on those. This sort of step missed our check against measurements. Against 6 measured segregation enthalpies on Si(001) and Ge(001), r²SCAN+rVV10 was off by 0.29 eV on average (53% of their mean size), and too low in 4. On the same structures the error was 0.30 eV (53%) in HSE06-D3(BJ), 0.26 eV (47%) in rev-vdW-DF2, 0.28 eV (51%) in RPBE. Of 9 differences over 0.3 eV between those cases, r²SCAN+rVV10 had the right sign in 8, and was off by 0.39 eV (72%) on average. The references are all one laboratory's, from growth that may not have reached equilibrium, and no compound was checked. RPBE has no dispersion term, so can put a state that dispersion binds, as it does a large adsorbed molecule, far too high. The methods' agreement is therefore also counted without it. "], "members": [{"member": "AlAs", "note": "The program warned of one of its states in HSE06-D3(BJ).", "r²SCAN+rVV10": -0.84, "HSE06-D3(BJ)": -0.84, "rev-vdW-DF2": -0.65, "RPBE": -0.64}, {"member": "AlSb", "note": "On a finer k-mesh, r²SCAN+rVV10 gives -0.68 eV. The program warned of one of its states in HSE06-D3(BJ).", "r²SCAN+rVV10": -0.75, "HSE06-D3(BJ)": -0.83, "rev-vdW-DF2": -0.56, "RPBE": -0.57}, {"member": "GaAs", "note": "Its own record lists a doubt. On a finer k-mesh, r²SCAN+rVV10 gives -0.72 eV. The program warned of one of its states in HSE06-D3(BJ).", "r²SCAN+rVV10": -0.81, "HSE06-D3(BJ)": -0.88, "rev-vdW-DF2": -0.59, "RPBE": -0.63}, {"member": "GaP", "note": "On a finer k-mesh, r²SCAN+rVV10 gives -0.73 eV. The program warned of one of its states in HSE06-D3(BJ).", "r²SCAN+rVV10": -0.8, "HSE06-D3(BJ)": -0.86, "rev-vdW-DF2": -0.6, "RPBE": -0.66}, {"member": "GaSb", "note": "On a finer k-mesh, r²SCAN+rVV10 gives -0.61 eV. The program warned of one of its states in HSE06-D3(BJ).", "r²SCAN+rVV10": -0.71, "HSE06-D3(BJ)": -0.89, "rev-vdW-DF2": -0.35, "RPBE": -0.33}, {"member": "InAs", "note": "Its own record lists a doubt. On a finer k-mesh, r²SCAN+rVV10 gives -0.36 eV. The program warned of one of its states in HSE06-D3(BJ).", "r²SCAN+rVV10": -0.53, "HSE06-D3(BJ)": -0.64, "rev-vdW-DF2": -0.17, "RPBE": -0.22}, {"member": "InP", "note": "Its own record lists a doubt. On a finer k-mesh, r²SCAN+rVV10 gives -0.63 eV. The program warned of one of its states in HSE06-D3(BJ).", "r²SCAN+rVV10": -0.83, "HSE06-D3(BJ)": -0.94, "rev-vdW-DF2": -0.47, "RPBE": -0.58}, {"member": "InSb", "note": "On a finer k-mesh, r²SCAN+rVV10 gives -0.4 eV.", "r²SCAN+rVV10": -0.5, "HSE06-D3(BJ)": -0.61, "rev-vdW-DF2": -0.23, "RPBE": -0.25}], "agreement": {"margin": 0.03, "all methods but RPBE": {"on_each_member's_sign": {"agree": 8, "disagree": 0}, "on_each_pair's_order": {"agree": 13, "disagree": 7, "too_close_to_tell": 8}}, "all methods": {"on_each_member's_sign": {"agree": 8, "disagree": 0}, "on_each_pair's_order": {"agree": 13, "disagree": 7, "too_close_to_tell": 8}}, "HSE06-D3(BJ) against r²SCAN+rVV10": {"on_each_member's_sign": {"agree": 8, "disagree": 0}, "on_each_pair's_order": {"agree": 15, "disagree": 2, "too_close_to_tell": 11}, "mean_difference": -0.09, "mean_absolute_difference_as_percent_of_the_mean_size": 12.5, "mean_absolute_difference_in_changes_between_members_as_percent_of_their_mean_size": 39.2}, "rev-vdW-DF2 against r²SCAN+rVV10": {"on_each_member's_sign": {"agree": 8, "disagree": 0}, "on_each_pair's_order": {"agree": 20, "disagree": 1, "too_close_to_tell": 7}, "mean_difference": 0.269, "mean_absolute_difference_as_percent_of_the_mean_size": 37.3, "mean_absolute_difference_in_changes_between_members_as_percent_of_their_mean_size": 60.8}, "RPBE against r²SCAN+rVV10": {"on_each_member's_sign": {"agree": 8, "disagree": 0}, "on_each_pair's_order": {"agree": 20, "disagree": 0, "too_close_to_tell": 8}, "mean_difference": 0.236, "mean_absolute_difference_as_percent_of_the_mean_size": 32.8, "mean_absolute_difference_in_changes_between_members_as_percent_of_their_mean_size": 61.2}}}, {"quantity": "the segregation energy from a deep layer to the lowest site in the second outermost layer of the atoms that it replaces, with any cover left in place, in eV", "methods_and_checks": ["Plane-wave PAW DFT on slabs in the DFT code, with no zero-point terms. The structures were relaxed with r²SCAN+rVV10, and any other method is a single point on those. This sort of step missed our check against measurements. Against 6 measured segregation enthalpies on Si(001) and Ge(001), r²SCAN+rVV10 was off by 0.29 eV on average (53% of their mean size), and too low in 4. On the same structures the error was 0.30 eV (53%) in HSE06-D3(BJ), 0.26 eV (47%) in rev-vdW-DF2, 0.28 eV (51%) in RPBE. Of 9 differences over 0.3 eV between those cases, r²SCAN+rVV10 had the right sign in 8, and was off by 0.39 eV (72%) on average. The references are all one laboratory's, from growth that may not have reached equilibrium, and no compound was checked. RPBE has no dispersion term, so can put a state that dispersion binds, as it does a large adsorbed molecule, far too high. The methods' agreement is therefore also counted without it. "], "members": [{"member": "AlAs", "note": "The program warned of one of its states in HSE06-D3(BJ).", "r²SCAN+rVV10": -0.46, "HSE06-D3(BJ)": -0.47, "rev-vdW-DF2": -0.41, "RPBE": -0.42}, {"member": "AlSb", "note": "On a finer k-mesh, r²SCAN+rVV10 gives -0.29 eV. The program warned of one of its states in HSE06-D3(BJ) and RPBE.", "r²SCAN+rVV10": -0.36, "HSE06-D3(BJ)": -0.4, "rev-vdW-DF2": -0.3, "RPBE": -0.32}, {"member": "GaAs", "note": "Its own record lists a doubt. On a finer k-mesh, r²SCAN+rVV10 gives -0.39 eV. The program warned of one of its states in HSE06-D3(BJ).", "r²SCAN+rVV10": -0.47, "HSE06-D3(BJ)": -0.51, "rev-vdW-DF2": -0.38, "RPBE": -0.39}, {"member": "GaP", "note": "On a finer k-mesh, r²SCAN+rVV10 gives -0.49 eV. The program warned of one of its states in HSE06-D3(BJ).", "r²SCAN+rVV10": -0.54, "HSE06-D3(BJ)": -0.58, "rev-vdW-DF2": -0.48, "RPBE": -0.5}, {"member": "GaSb", "note": "On a finer k-mesh, r²SCAN+rVV10 gives -0.31 eV. The program warned of one of its states in HSE06-D3(BJ).", "r²SCAN+rVV10": -0.33, "HSE06-D3(BJ)": -0.45, "rev-vdW-DF2": -0.12, "RPBE": -0.06}, {"member": "InAs", "note": "Its own record lists a doubt. On a finer k-mesh, r²SCAN+rVV10 gives -0.2 eV. The program warned of one of its states in HSE06-D3(BJ).", "r²SCAN+rVV10": -0.35, "HSE06-D3(BJ)": -0.39, "rev-vdW-DF2": -0.14, "RPBE": -0.17}, {"member": "InP", "note": "Its own record lists a doubt. On a finer k-mesh, r²SCAN+rVV10 gives -0.5 eV. The program warned of one of its states in HSE06-D3(BJ).", "r²SCAN+rVV10": -0.7, "HSE06-D3(BJ)": -0.75, "rev-vdW-DF2": -0.48, "RPBE": -0.55}, {"member": "InSb", "note": "On a finer k-mesh, r²SCAN+rVV10 gives -0.23 eV.", "r²SCAN+rVV10": -0.21, "HSE06-D3(BJ)": -0.29, "rev-vdW-DF2": -0.12, "RPBE": -0.04}], "agreement": {"margin": 0.03, "all methods but RPBE": {"on_each_member's_sign": {"agree": 8, "disagree": 0}, "on_each_pair's_order": {"agree": 20, "disagree": 1, "too_close_to_tell": 7}}, "all methods": {"on_each_member's_sign": {"agree": 8, "disagree": 0}, "on_each_pair's_order": {"agree": 20, "disagree": 2, "too_close_to_tell": 6}}, "HSE06-D3(BJ) against r²SCAN+rVV10": {"on_each_member's_sign": {"agree": 8, "disagree": 0}, "on_each_pair's_order": {"agree": 23, "disagree": 0, "too_close_to_tell": 5}, "mean_difference": -0.0525, "mean_absolute_difference_as_percent_of_the_mean_size": 12.3, "mean_absolute_difference_in_changes_between_members_as_percent_of_their_mean_size": 20.2}, "rev-vdW-DF2 against r²SCAN+rVV10": {"on_each_member's_sign": {"agree": 8, "disagree": 0}, "on_each_pair's_order": {"agree": 21, "disagree": 0, "too_close_to_tell": 7}, "mean_difference": 0.124, "mean_absolute_difference_as_percent_of_the_mean_size": 28.9, "mean_absolute_difference_in_changes_between_members_as_percent_of_their_mean_size": 48.4}, "RPBE against r²SCAN+rVV10": {"on_each_member's_sign": {"agree": 8, "disagree": 0}, "on_each_pair's_order": {"agree": 23, "disagree": 0, "too_close_to_tell": 5}, "mean_difference": 0.121, "mean_absolute_difference_as_percent_of_the_mean_size": 28.4, "mean_absolute_difference_in_changes_between_members_as_percent_of_their_mean_size": 56.1}}}]}